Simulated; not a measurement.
{"formula": "Sr6PdAu2", "space_group": "Pnnm", "property": "relaxed structure and formation energy", "method": {"name": "r²SCAN", "program": "dft", "known_error": "On alloys and other crystals with few anions or none in our tests, it missed measured formation enthalpies by 0.05 eV per atom and volumes by 1.5% on average. Its competing phases and elements may have used any of our builds. Put on one zero, their energies agreed within 0.13 meV per atom in nine of ten, but about one magnetic run in fifty ended in another state."}, "notes": ["A learned potential took the relaxation's first steps, and DFT finished it. No distortion of lower symmetry was looked for, except any that an order of spins or orbitals brings, so the crystal may be unstable against one.", "The values with spin–orbit coupling rest on a further run, with no atom moved. All the others leave it out.", "The hull is built from a list of measured and predicted phases of these elements, in the same method. Most of those were relaxed by a learned potential and then loosely by DFT, which in a few left the potential's cell as it was.", "In our tests the cohesive energies of 22 transition metals missed by 0.4 eV per atom on average, and a compound carries its elements' errors in proportion.", "The states at the Fermi level are averaged over about 0.1 eV.", "A label such as Sr1 counts that element's sites, in the structure's order.", "The formation energy is relative to fcc Sr (ferromagnetic in r²SCAN, unlike the real metal; the moments lower that metal by about 8 meV per Sr atom), fcc Pd (ferromagnetic in r²SCAN, unlike the real metal; the moments lower that metal by about 10 meV per Pd atom) and fcc Au.", "Our list of phases has no other structure of this formula, so none was compared."], "values": {"formation_energy_eV_per_atom": -0.532, "energy_above_hull_meV_per_atom": 16, "cohesive_energy_eV_per_atom": 2.94, "band_gap_eV": 0.0, "states_at_fermi_level_per_eV_per_atom": 0.38, "unenhanced_sommerfeld_coefficient_mJ_per_K2_per_mol_of_atoms": 0.9, "density_g_per_cm3": 4.61, "volume_Å3_per_atom": 41.04, "magnetic_order": "none", "formation_energy_with_spin_orbit_eV_per_atom": -0.529, "band_gap_with_spin_orbit_eV": 0.0, "states_at_fermi_level_with_spin_orbit_per_eV_per_atom": 0.39, "dimensions_of_bonding": 3, "is_polar": false, "nearest_neighbours_Å": {"Sr–Pd": 3.03, "Sr–Au": 3.12}, "neighbours": {"Sr1": "1 Pd at 3.03 Å and 2 Au at 3.15 Å", "Sr2": "1 Pd at 3.04 Å and 2 Au at 3.12 Å", "Pd": "6 Sr (2 at 3.03 and 4 at 3.04 Å) [octahedron]", "Au": "6 Sr (4 at 3.12 and 2 at 3.15 Å) [octahedron, angles 84 to 93°]"}, "lowest_mixture_of_other_formulas": [{"formula": "Sr2Au", "space_group": "Pbca", "share_of_atoms": 0.444, "formation_energy_eV_per_atom": -0.59, "structure_is_by_analogy": true}, {"formula": "Sr7Pd3", "space_group": "Pnma", "share_of_atoms": 0.37, "formation_energy_eV_per_atom": -0.425, "structure_is_by_analogy": true}, {"formula": "Sr3Au2", "space_group": "R-3", "share_of_atoms": 0.185, "formation_energy_eV_per_atom": -0.693, "structure_is_from": "the Materials Project"}], "energy_above_that_mixture_meV_per_atom": 16}, "structure": {"cell": {"a": 7.247, "b": 7.706, "c": 13.226}, "sites": [["Sr", "4g", 0.2289, 0.3298, 0], ["Sr", "8h", 0.2406, 0.8354, 0.1619], ["Pd", "2a", 0, 0, 0], ["Au", "4f", 0, 0.5, 0.1763]], "relaxed_in": "r²SCAN", "before_relaxation": {"source": "a calculated one from the Alexandria database", "space_group": "Pnnm", "cell": {"a": 7.247, "b": 7.731, "c": 13.293}, "sites": [["Sr", "4g", 0.2319, 0.3298, 0], ["Sr", "8h", 0.242, 0.8352, 0.1612], ["Pd", "2a", 0, 0, 0], ["Au", "4f", 0, 0.5, 0.176]]}}, "notes_on_the_results": {"notes": ["The relaxed crystal is itself among the listed phases, one from Alexandria.", "No lower state came from starting with parallel spins."]}, "run_times": {"relaxation_and_ground_state": ["The learned potential PET-MAD, first guess at the structure, which DFT may not use (18 atoms): 13 s on 4 vCPUs (AMD EPYC).", "r²SCAN single point, 4 runs (18 atoms): from 21 s (48 k-points, light settings) to 66 s (18 k-points, spin-polarised) on 4 vCPUs, summing to 3.0 min.", "r²SCAN relaxation, 2 runs (18 atoms): 44 s (120 k-points, 2 steps) and 69 s (75 k-points, 5 steps) on 4 vCPUs (AMD EPYC).", "r²SCAN single point with band energies (18 atoms, 64 k-points, bands at 84 k-points): 78 s on 4 vCPUs (AMD EPYC 9R45).", "r²SCAN single point with density of states (18 atoms, 32 k-points, 256-point k-mesh for the density of states): 48 s on 4 vCPUs (AMD EPYC 9R45).", "r²SCAN+SOC single point with density of states (18 atoms, 32 k-points, 256-point k-mesh for the density of states): 1.9 min on 16 vCPUs (Intel Xeon Platinum 8259CL).", "Together these used 59 vCPU-minutes."]}}